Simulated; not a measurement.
{"formula": "Ca2Mg5Pt3", "space_group": "Cmc2_1", "property": "relaxed structure and formation energy", "method": {"name": "r²SCAN", "program": "our DFT code", "known_error": "On alloys and other crystals with few anions or none in our tests, it missed measured formation enthalpies by 0.05 eV per atom and volumes by 1.5% on average. Its competing phases and elements may have used any of our builds. Put on one zero, their energies agreed within 0.13 meV per atom in nine of ten, but about one magnetic run in fifty ended in another state."}, "notes": ["A learned potential took the relaxation's first steps, and DFT finished it. No distortion of lower symmetry was looked for, except any that an order of spins or orbitals brings, so the crystal may be unstable against one.", "The values with spin–orbit coupling rest on a further run, with no atom moved. All the others leave it out. In our tests on six compounds, our DFT code and VASP differed by 0.01 eV per atom on average in the coupling's effect on the formation energy.", "The hull is built from a list of measured and predicted phases of these elements, in the same method. Most of those were relaxed by a learned potential and then loosely by DFT, which in a few left the potential's cell as it was.", "In our tests the cohesive energies of 22 transition metals missed by 0.4 eV per atom on average, and a compound carries its elements' errors in proportion.", "The states at the Fermi level are averaged over about 0.1 eV.", "A label such as Ca1 counts that element's sites, in the structure's order.", "The formation energy is relative to fcc Ca, hcp Mg and fcc Pt.", "Our list of phases has no other structure of this formula, so none was compared."], "values": {"formation_energy_eV_per_atom": -0.73, "energy_above_hull_meV_per_atom": 41, "cohesive_energy_eV_per_atom": 3.71, "band_gap_eV": 0.0, "states_at_fermi_level_per_eV_per_atom": 0.42, "unenhanced_sommerfeld_coefficient_mJ_per_K2_per_mol_of_atoms": 0.99, "density_g_per_cm3": 6.23, "volume_Å3_per_atom": 20.96, "magnetic_order": "none", "formation_energy_with_spin_orbit_eV_per_atom": -0.703, "band_gap_with_spin_orbit_eV": 0.0, "states_at_fermi_level_with_spin_orbit_per_eV_per_atom": 0.41, "dimensions_of_bonding": 3, "is_polar": true, "nearest_neighbours_Å": {"Mg–Pt": 2.65, "Ca–Pt": 2.91}, "neighbours": {"Ca1": "5 Pt (1 at 2.91, 2 at 3.05 and 2 at 3.25 Å) and 8 Mg at 3.29 to 3.50 Å", "Ca2": "4 Pt (2 at 3.02 and 2 at 3.24 Å) and 10 Mg at 3.19 to 3.59 Å", "Mg1": "3 Pt (2 at 2.65 and 1 at 2.73 Å), 5 Mg (2 at 3.15, 1 at 3.20 and 2 at 3.44 Å) and 4 Ca (1 at 3.31, 2 at 3.36 and 1 at 3.37 Å)", "Mg2": "4 Pt (3 at 2.69 and 1 at 2.71 Å), 5 Mg (1 at 2.88, 2 at 3.14 and 2 at 3.24 Å) and 3 Ca (2 at 3.19 and 1 at 3.43 Å)", "Mg3": "3 Pt (1 at 2.65 and 2 at 2.66 Å), 6 Mg at 2.88 to 3.51 Å and 3 Ca (2 at 3.26 and 1 at 3.31 Å)", "Mg4": "4 Pt (1 at 2.78, 1 at 2.88 and 2 at 3.05 Å), 7 Mg at 3.24 to 3.51 Å and 3 Ca (2 at 3.50 and 1 at 3.59 Å)", "Mg5": "4 Pt (2 at 2.72, 1 at 2.78 and 1 at 2.79 Å), 3 Mg (2 at 3.15 and 1 at 3.37 Å) and 5 Ca (1 at 3.26, 2 at 3.29 and 2 at 3.34 Å) [distorted cuboctahedron]", "Pt1": "6 Mg at 2.69 to 3.05 Å and 3 Ca (1 at 2.91 and 2 at 3.02 Å)", "Pt2": "7 Mg at 2.65 to 2.78 Å and 2 Ca at 3.24 Å", "Pt3": "5 Mg at 2.65 to 2.88 Å and 4 Ca (2 at 3.05 and 2 at 3.25 Å)"}, "shortest_distances_of_other_pairs_Å": {"Ca–Ca": 3.9}, "lowest_mixture_of_other_formulas": [{"formula": "CaMgPt", "space_group": "Pnma", "share_of_atoms": 0.6, "formation_energy_eV_per_atom": -0.872, "structure_is_by_analogy": true}, {"formula": "Mg3Pt", "space_group": "P6_3cm", "share_of_atoms": 0.4, "formation_energy_eV_per_atom": -0.62, "structure_is_from": "the Materials Project"}], "energy_above_that_mixture_meV_per_atom": 41}, "structure": {"cell": {"a": 4.324, "b": 26.537, "c": 7.306}, "sites": [["Ca", "4a", 0, 0.026, 0], ["Ca", "4a", 0, 0.3243, 0.0817], ["Mg", "4a", 0, 0.0947, 0.3875], ["Mg", "4a", 0, 0.2078, 0.8799], ["Mg", "4a", 0, 0.2114, 0.2744], ["Mg", "4a", 0, 0.371, 0.543], ["Mg", "4a", 0, 0.4448, 0.1672], ["Pt", "4a", 0, 0.1124, 0.7557], ["Pt", "4a", 0, 0.2665, 0.5772], ["Pt", "4a", 0, 0.4559, 0.7873]], "relaxed_in": "r²SCAN", "before_relaxation": {"source": "a calculated one from the Alexandria database", "space_group": "Cmc2_1", "cell": {"a": 4.336, "b": 26.779, "c": 7.349}, "sites": [["Ca", "4a", 0, 0.0256, 0], ["Ca", "4a", 0, 0.3241, 0.0822], ["Mg", "4a", 0, 0.0952, 0.3874], ["Mg", "4a", 0, 0.2083, 0.8775], ["Mg", "4a", 0, 0.21, 0.2743], ["Mg", "4a", 0, 0.3714, 0.5434], ["Mg", "4a", 0, 0.4448, 0.1678], ["Pt", "4a", 0, 0.1128, 0.7578], ["Pt", "4a", 0, 0.2669, 0.5753], ["Pt", "4a", 0, 0.4564, 0.7879]]}}, "notes_on_the_results": {"notes": ["No lower state came from starting with parallel spins."]}, "run_times": {"relaxation_and_ground_state": ["The learned potential PET-MAD, first guess at the structure, which DFT may not use (20 atoms): 14 s on 4 vCPUs (AMD EPYC).", "Our DFT code, r²SCAN single point, 2 runs (20 atoms): 28 s (80 k-points, light settings) and 79 s (36 k-points, spin-polarised) on 4 vCPUs (Intel Xeon).", "Our DFT code, r²SCAN single point, 3 runs (20 atoms): from 18 s (288 k-points) to 23 s (80 k-points, spin-polarised, light settings) on 16 vCPUs, summing to 62 s.", "Our DFT code, r²SCAN relaxation, 2 runs (20 atoms, 4 steps): 34 s (288 k-points) and 41 s (135 k-points) on 16 vCPUs.", "Our DFT code, r²SCAN single point with band energies (20 atoms, 120 k-points, bands at 123 k-points): 44 s on 16 vCPUs (Intel Xeon).", "Our DFT code, r²SCAN single point with density of states (20 atoms, 80 k-points, 640-point k-mesh for the density of states): 25 s on 16 vCPUs (AMD EPYC).", "Our DFT code, r²SCAN+SOC single point with density of states (20 atoms, 80 k-points, 640-point k-mesh for the density of states): 2.4 min on 16 vCPUs (AMD EPYC).", "Together these used 1.7 vCPU-hours."]}}